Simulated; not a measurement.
{"formula": "SmCo4B", "space_group": "P6/mmm", "property": "electric field gradients and quadrupole couplings", "method": {"name": "r²SCAN", "program": "our DFT code", "known_error": "In our tests on 74 crystals, none a known magnet or with a U, 83 quadrupole couplings lay typically 10% from the measured ones, but small ones can be far off, and in four salts with nearly degenerate d orbitals Fe's Mössbauer splittings were mostly 1.6 to 3 times too large."}, "notes": ["The gradients are for atoms at rest. Vzz is the tensor's principal value of largest size. A coupling is the size of eQVzz/h, for the isotope's tabulated quadrupole moment Q (Stone, IAEA, INDC(NDS)-0833, 2021). A site's number counts its element's sites in the structure's order.", "In our tests on five metals of lanthanides with 4f in the core, each relaxed in both codes, our DFT code's and VASP's gradients at atoms other than the lanthanide and Pt differed by up to a quarter, and small ones and their asymmetries by more.", "Any hyperfine field from the 4f moments of Sm is left out.", "The remaining notes are on the crystal's structure and ground state.", "Sm is calculated as trivalent, with its 4f electrons held in the core, so their moment and levels are left out. Its PAW file is pslibrary's, regenerated with an added f projector that was set by agreement with VASP.", "r²SCAN puts the magnetic metals Cr, Fe and Co too low in energy beside many of their compounds, so one that has been made can seem unstable, most of all where that element is among its competing phases.", "r²SCAN can give a metal moments that are too large, or that the real one lacks, and can choose the wrong order."], "caution": "Some of these results are doubtful; see the notes after them.", "structure": {"cell": {"a": 5.067, "c": 6.77}, "sites": [["Sm", "1a", 0, 0, 0], ["Sm", "1b", 0, 0, 0.5], ["Co", "2c", "1/3", "2/3", 0], ["Co", "6i", 0.5, 0, 0.2867], ["B", "2d", "1/3", "2/3", 0.5]], "relaxed_in": "r²SCAN", "starting_structure": "a calculated one from the Materials Project"}, "values": {"sites": {"Sm1": {"Vzz_1e21_V_per_m2": null}, "Sm2": {"Vzz_1e21_V_per_m2": null}, "Co1": {"Vzz_1e21_V_per_m2": -2.99, "asymmetry": 0.9, "isotope": "59Co", "quadrupole_coupling_size_MHz": 30.3, "highest_NQR_line_MHz": 5.93}, "Co2": {"Vzz_1e21_V_per_m2": -2.36, "asymmetry": 0.06, "isotope": "59Co", "quadrupole_coupling_size_MHz": 24.0, "highest_NQR_line_MHz": 5.14}, "B": {"Vzz_1e21_V_per_m2": -0.43, "asymmetry": 0.51, "Vzz_axis": "along c", "isotope": "11B", "quadrupole_coupling_size_MHz": 0.426, "highest_NQR_line_MHz": 0.222}}}, "ground_state": {"method": "r²SCAN", "program": "our DFT code", "energy_above_hull_meV_per_atom": 60, "magnetic_order_without_4f_moments": "ferromagnetic", "kind_of_order_is_decided_in_this_method": false}, "notes_on_the_results": {"notes": ["In 10²¹ V/m², Vzz comes out as +12.7 (asymmetry 0.08) at Sm1 and +19.0 (asymmetry 0.12) at Sm2. That isn't given as a value, since the 4f electrons are frozen as a round shell, which leaves out their own gradient.", "By Löwdin's projections, B's p orbital along the axis of Vzz holds 1.01 electrons, and the two across it 0.90 each on average. These counts move charge from anions to cations, so they compare only between sites with like neighbours, and to about 0.03 electron. In our tests an imbalance of under 0.2 electron followed the gradient poorly.", "At Co1 and Co2, a coarser mesh of k-points may change the gradient by up to a quarter, or by 0.04 × 10²¹ V/m² where it is small.", "The gradients are those of the magnetic state, whose order, uneven filling of the orbitals or slight distortion can give a site a gradient or an asymmetry that the structure's symmetry forbids. Where it makes a site's atoms differ, the largest is given. Vzz runs from −2.36 to +0.64 at Co2. An NQR line leaves out the hyperfine field of that order, which would split it.", "Where the asymmetry is near 1, Vzz's sign and axis say little.", "The remaining notes are on the crystal's structure and ground state.", "The magnetic order is undecided, since no other order was obtained on this structure.", "A distortion to a lower symmetry strains the crystal by up to 1.4% and shifts atoms by up to 0.03 Å, which is averaged out in the structure that is given."]}, "run_times": {"this_property": ["Our DFT code, r²SCAN single point with electric field gradients, 2 runs (12 atoms, spin-polarised): 42 s (600 k-points) and 1.7 min (1,280 k-points) on 16 vCPUs (AMD EPYC).", "Our DFT code, r²SCAN single point (12 atoms, 800 k-points, spin-polarised): 72 s on 16 vCPUs (AMD EPYC).", "Together these used 58 vCPU-minutes."]}}